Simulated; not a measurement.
{"material": "amorphous SiO₂/largely crystalline HfO₂ with an oxide layer of 75% Ga and 25% Y", "family": "dipole layers between amorphous silica and largely crystalline hafnia", "design": {"dopant": "Ga", "codopant": "Y", "share": 25}, "added_cations_1e14_per_cm2": {"Ga": 5.44, "Y": 1.81}, "method": "Learned potentials made this structure. NEP89 quenched the two films, and PET-MAD relaxed them, and then, with every mass set to 25 u, melted the middle of the stack at 5000 K, held it at 3200 K for 4.5 ps, cooled it to 1400 K in 9 ps and then to 100 K, and relaxed it. r²SCAN at 500 eV (PAW, Γ point, dipole correction) then relaxed it for up to 12 steps, towards 0.12 eV/Å. Atoms tagged 0 stayed where the potentials put them, and those tagged 2 moved as one body. The undoped stacks' and crystalline oxides' values were calculated beforehand in the DFT code, with the same PAW files. A threshold shift is the vacuum step of a blank, which is the same stack with a layer of HfO₂, less this stack's.", "check_against_measurements": "This method missed its check: for six elements, differences between mean shifts were 0.32 V off, where 0.25 was allowed and predicting no change gives 0.44. That supports a large change's direction, and not its size. The other quantities are unchecked. No measured shift was compared for Ga. Measured with Y alone, in other stacks: −0.14 V for 0.1 nm of its oxide, and −0.22 V for 0.7 nm (Zheng et al., IEEE Transactions on Electron Devices, 2022).", "limits": "There is no silicon channel, gate metal or fixed charge, and the layer was put at the interface by hand. The potentials have no explicit long-range electrostatics. PET-MAD's energies favour large dipoles more than r²SCAN's do, so it probably exaggerates differences between layers. The slab's free faces can set its gap. The melt's height is fixed by an assumed volume for each oxide, which the added thickness mostly repeats.", "note": "This is one small glass. Its step scatters from glass to glass by 0.6 to 1.2 V, depending on the layer, so only the mean of many is a prediction. A state's shares are as the DFT code divides it among the atoms, and another division would give other shares.", "zero_of_the_shifts": "The blank only adds HfO₂ to HfO₂, which should shift nothing, yet its vacuum step lies 0.26 ± 0.05 V from that of the stack with no layer, for an unknown cause. So the zero of these shifts is unsure by about that much, and those from the blank were mostly more negative than the measured ones. This layer's mean shift is negative from the blank and positive from the stack with no layer, so the calculation doesn't show which way it moves a threshold.", "threshold_shift_of_all_cells_V": {"mean": -0.03, "standard_error": 0.063, "cells": 128, "mean_from_the_stack_with_no_layer": 0.234}, "r2SCAN": {"vacuum_step_hafnia_less_silica_eV": 0.224, "slab_gap_eV": 2.778, "highest_filled_state_shares": {"O": 0.95, "Si": 0.0, "Hf": 0.04, "Y": 0.0, "Ga": 0.0}, "lowest_empty_state_shares": {"O": 0.52, "Si": 0.44, "Hf": 0.01, "Y": 0.0, "Ga": 0.03}, "threshold_shift_V": -1.369, "largest_force_left_eV_per_angstrom": 0.094, "dopants": {"Ga": {"effective_coordination_number": 4.31, "oxygen_bond_angstrom": 1.899, "share_of_its_oxygens_on_Si": 0.38, "share_of_its_oxygens_on_Hf": 0.71}, "Y": {"effective_coordination_number": 4.95, "oxygen_bond_angstrom": 2.267, "share_of_its_oxygens_on_Si": 0.5, "share_of_its_oxygens_on_Hf": 0.75}}, "Si_O_Si_bridges": 39, "oxygens_on_one_Si": 17, "O_O_bonds": 0}, "structure_from_the_learned_potentials": {"cell_angstrom": [10.5, 10.5, 29.0], "elements": "O O O O O O O O O Si O O Si Si O Si Si Si O O O O O O O Si O O O O O Si O O O O O O O O O O Si Si Si O Si O O O Si O O O Si Si O O Si Si Si O Si O Si Si O O Si O Si Si O Hf O O Hf Hf Hf O O Hf Hf O O O O Hf O O O O Hf Hf Hf Hf Hf O O O O Hf Hf O O O Hf O Hf O O O Hf Hf O O Hf O O Hf O Hf O O O Hf Hf O O O O O O Hf O O O O O O O O O O O Y O Ga O O Ga O Y O Ga O Ga O Ga Ga O O O O", "tags": "01101110110101000101001000100111001000011100110111111101000100000100111121112212122111121122111111222112222212221121222222121221111122122212111111111111111111111111", "positions_angstrom": [[2.528, 2.356, 7.93], [6.352, 8.975, 10.551], [8.995, 9.978, 10.846], [9.384, 2.866, 5.657], [4.591, 3.455, 13.297], [0.74, 1.161, 12.644], [0.666, 0.58, 15.169], [5.701, 1.542, 8.315], [5.306, 1.996, 11.034], [2.486, 8.326, 9.87], [9.777, 0.232, 5.927], [1.386, 3.888, 11.998], [1.121, 2.605, 8.704], [0.641, 10.342, 13.707], [4.651, 5.591, 5.387], [5.046, 5.304, 8.542], [5.757, 1.38, 6.702], [10.121, 9.733, 9.806], [10.267, 6.33, 7.743], [7.309, 10.284, 12.715], [6.161, 8.542, 8.045], [0.676, 4.146, 8.547], [6.907, 0.107, 15.312], [8.3, 8.687, 6.375], [2.06, 7.514, 8.528], [2.782, 2.344, 6.311], [5.141, 10.227, 18.038], [6.246, 7.569, 5.602], [6.214, 5.723, 7.51], [8.135, 7.782, 11.941], [1.134, 9.395, 10.055], [0.89, 5.115, 13.014], [2.756, 3.814, 5.623], [6.211, 10.37, 6.228], [7.555, 2.762, 9.896], [10.495, 1.789, 7.862], [9.468, 9.701, 8.381], [2.093, 6.323, 6.218], [4.251, 1.66, 6.089], [3.911, 9.029, 9.518], [1.182, 1.987, 10.194], [4.265, 0.743, 13.052], [6.706, 8.83, 6.548], [8.045, 3.649, 6.244], [7.619, 9.229, 11.552], [6.554, 2.097, 13.482], [3.29, 5.213, 6.206], [4.917, 5.813, 14.71], [9.549, 2.812, 11.47], [5.003, 6.666, 9.502], [5.127, 2.024, 12.66], [5.355, 4.006, 9.412], [8.861, 1.605, 14.235], [2.636, 7.548, 11.246], [1.117, 7.121, 7.257], [8.389, 3.799, 10.869], [1.428, 1.684, 5.662], [7.371, 4.934, 5.415], [9.78, 4.975, 8.509], [0.603, 2.466, 11.651], [6.162, 5.963, 5.904], [6.855, 2.518, 6.267], [9.676, 9.382, 6.811], [8.59, 4.231, 7.684], [10.389, 1.69, 6.231], [5.38, 8.275, 9.432], [3.717, 4.89, 7.736], [0.492, 8.458, 6.565], [7.478, 0.806, 14.013], [9.166, 4.992, 10.005], [5.967, 2.524, 9.638], [4.91, 7.34, 15.306], [3.518, 9.016, 23.613], [1.732, 6.615, 19.429], [8.557, 3.204, 18.804], [0.102, 5.395, 19.955], [1.769, 2.615, 23.182], [1.77, 7.864, 23.18], [3.434, 4.186, 14.779], [7.021, 6.575, 23.549], [10.073, 7.897, 19.55], [3.518, 5.2, 22.082], [5.269, 7.863, 23.181], [6.033, 2.605, 18.33], [9.974, 9.27, 13.51], [1.83, 5.102, 18.053], [8.82, 5.713, 17.989], [0.023, 10.45, 22.082], [1.949, 2.812, 14.875], [4.22, 8.18, 13.963], [0.017, 3.766, 23.606], [5.268, 9.33, 21.793], [1.802, 1.445, 19.404], [5.326, 6.75, 19.514], [8.906, 1.403, 19.522], [10.352, 2.68, 14.998], [6.997, 4.285, 18.105], [3.415, 0.08, 15.914], [0.02, 6.576, 23.549], [3.52, 1.326, 23.555], [1.77, 4.079, 21.791], [8.141, 6.678, 16.285], [5.167, 1.224, 19.42], [8.772, 9.334, 21.789], [1.771, 1.353, 21.601], [8.772, 6.605, 21.595], [8.769, 2.613, 23.175], [0.02, 9.017, 23.606], [0.006, 4.035, 18.329], [7.016, 3.764, 23.602], [5.266, 1.351, 21.595], [7.02, 1.324, 23.546], [10.429, 9.246, 18.183], [3.351, 9.208, 17.836], [5.269, 6.602, 21.597], [6.999, 7.758, 18.862], [5.268, 2.614, 23.176], [8.769, 4.082, 21.788], [8.775, 1.354, 21.593], [0.019, 5.199, 22.08], [1.772, 6.601, 21.597], [7.02, 10.448, 22.08], [0.203, 2.629, 19.784], [3.519, 3.767, 23.608], [7.063, 0.464, 19.934], [7.018, 5.199, 22.08], [3.519, 10.449, 22.086], [0.071, 0.081, 19.912], [3.509, 2.613, 19.24], [10.313, 4.344, 13.897], [8.959, 0.254, 17.887], [3.405, 0.13, 19.935], [1.772, 9.328, 21.789], [8.771, 7.866, 23.177], [3.47, 5.438, 19.988], [3.519, 6.574, 23.552], [0.02, 1.325, 23.552], [5.267, 4.081, 21.786], [8.571, 6.42, 14.396], [7.02, 9.015, 23.606], [9.084, 8.353, 16.854], [1.36, 2.44, 17.557], [7.053, 5.402, 19.967], [1.567, 8.015, 17.938], [6.424, 7.728, 15.824], [6.788, 4.571, 13.981], [7.518, 4.467, 12.009], [2.091, 1.322, 16.268], [0.402, 6.617, 12.56], [5.185, 5.347, 18.126], [3.732, 10.013, 14.233], [2.288, 5.72, 13.763], [7.136, 9.674, 17.247], [3.698, 7.909, 19.345], [3.569, 4.25, 18.306], [2.023, 9.394, 13.528], [9.398, 7.528, 13.204], [3.905, 3.71, 16.53], [2.487, 7.554, 13.05], [8.59, 6.76, 19.598], [1.718, 0.014, 17.84], [3.945, 7.809, 16.493], [7.165, 4.807, 16.133], [9.76, 3.654, 16.487]]}, "structure_after_r2SCAN": {"cell_angstrom": [10.5, 10.5, 29.0], "elements": "O O O O O O O O O Si O O Si Si O Si Si Si O O O O O O O Si O O O O O Si O O O O O O O O O O Si Si Si O Si O O O Si O O O Si Si O O Si Si Si O Si O Si Si O O Si O Si Si O Hf O O Hf Hf Hf O O Hf Hf O O O O Hf O O O O Hf Hf Hf Hf Hf O O O O Hf Hf O O O Hf O Hf O O O Hf Hf O O Hf O O Hf O Hf O O O Hf Hf O O O O O O Hf O O O O O O O O O O O Y O Ga O O Ga O Y O Ga O Ga O Ga Ga O O O O", "tags": "01101110110101000101001000100111001000011100110111111101000100000100111121112212122111121122111111222112222212221121222222121221111122122212111111111111111111111111", "positions_angstrom": [[2.528, 2.356, 7.93], [6.248, 8.935, 10.543], [8.898, 9.747, 10.833], [9.384, 2.866, 5.657], [4.422, 3.342, 13.153], [0.669, 0.975, 12.517], [0.558, 0.368, 15.024], [5.701, 1.542, 8.315], [5.284, 1.943, 10.973], [2.453, 8.3, 9.885], [9.777, 0.232, 5.927], [1.4, 3.744, 11.945], [1.121, 2.605, 8.704], [0.585, 10.133, 13.571], [4.651, 5.591, 5.387], [5.046, 5.304, 8.542], [5.757, 1.38, 6.702], [10.066, 9.629, 9.831], [10.267, 6.33, 7.743], [7.172, 10.216, 12.649], [6.161, 8.542, 8.045], [0.676, 4.146, 8.547], [6.774, -0.05, 15.238], [8.3, 8.687, 6.375], [2.06, 7.514, 8.528], [2.782, 2.344, 6.311], [5.076, 9.906, 17.86], [6.246, 7.569, 5.602], [6.214, 5.723, 7.51], [7.892, 7.633, 11.985], [1.084, 9.322, 10.081], [0.764, 4.996, 12.853], [2.756, 3.814, 5.623], [6.211, 10.37, 6.228], [7.558, 2.716, 9.823], [10.495, 1.789, 7.862], [9.468, 9.701, 8.381], [2.093, 6.323, 6.218], [4.251, 1.66, 6.089], [3.858, 9.03, 9.503], [1.228, 1.908, 10.145], [4.14, 0.618, 12.888], [6.706, 8.83, 6.548], [8.045, 3.649, 6.244], [7.496, 9.101, 11.564], [6.384, 1.985, 13.482], [3.29, 5.213, 6.206], [4.781, 5.659, 14.551], [9.566, 2.709, 11.343], [4.956, 6.665, 9.471], [5.006, 1.917, 12.579], [5.37, 4.008, 9.408], [8.741, 1.448, 14.099], [2.607, 7.45, 11.212], [1.117, 7.121, 7.257], [8.399, 3.723, 10.819], [1.428, 1.684, 5.662], [7.371, 4.934, 5.415], [9.78, 4.975, 8.509], [0.606, 2.334, 11.593], [6.162, 5.963, 5.904], [6.855, 2.518, 6.267], [9.676, 9.382, 6.811], [8.59, 4.231, 7.684], [10.389, 1.69, 6.231], [5.32, 8.271, 9.405], [3.717, 4.89, 7.736], [0.492, 8.458, 6.565], [7.336, 0.691, 13.963], [9.142, 4.962, 9.989], [5.967, 2.516, 9.623], [4.855, 7.164, 15.18], [3.435, 8.646, 23.409], [1.647, 6.304, 19.236], [8.473, 2.866, 18.592], [0.018, 5.062, 19.764], [1.686, 2.246, 22.978], [1.687, 7.495, 22.976], [3.254, 4.05, 14.633], [6.938, 6.206, 23.345], [10.032, 7.554, 19.356], [3.435, 4.831, 21.878], [5.186, 7.494, 22.977], [5.939, 2.275, 18.119], [9.954, 9.033, 13.338], [1.733, 4.819, 17.846], [8.763, 5.396, 17.832], [-0.06, 10.081, 21.878], [1.857, 2.591, 14.722], [4.251, 8.073, 13.837], [-0.066, 3.396, 23.402], [5.185, 8.961, 21.589], [1.705, 1.137, 19.227], [5.258, 6.419, 19.324], [8.829, 1.082, 19.333], [10.262, 2.487, 14.841], [6.91, 3.954, 17.925], [3.38, -0.061, 15.794], [-0.063, 6.207, 23.345], [3.437, 0.956, 23.351], [1.687, 3.71, 21.587], [8.06, 6.421, 16.184], [5.089, 0.899, 19.221], [8.688, 8.965, 21.585], [1.688, 0.984, 21.397], [8.689, 6.236, 21.391], [8.686, 2.244, 22.971], [-0.063, 8.648, 23.403], [-0.096, 3.725, 18.16], [6.933, 3.394, 23.398], [5.183, 0.982, 21.391], [6.937, 0.955, 23.342], [10.368, 8.941, 18.011], [3.261, 8.945, 17.739], [5.186, 6.233, 21.393], [6.952, 7.401, 18.639], [5.184, 2.245, 22.972], [8.686, 3.713, 21.584], [8.692, 0.985, 21.389], [-0.064, 4.83, 21.876], [1.689, 6.232, 21.393], [6.936, 10.078, 21.876], [0.103, 2.304, 19.617], [3.436, 3.397, 23.404], [6.985, 0.113, 19.695], [6.935, 4.83, 21.876], [3.436, 10.079, 21.882], [-0.01, -0.253, 19.722], [3.417, 2.284, 19.027], [10.264, 4.167, 13.774], [8.923, -0.028, 17.685], [3.308, -0.222, 19.704], [1.689, 8.959, 21.585], [8.688, 7.497, 22.973], [3.387, 5.087, 19.78], [3.436, 6.205, 23.348], [-0.064, 0.955, 23.348], [5.184, 3.711, 21.582], [8.516, 6.2, 14.308], [6.937, 8.646, 23.402], [9.033, 8.075, 16.693], [1.244, 2.174, 17.389], [6.957, 5.038, 19.765], [1.506, 7.728, 17.766], [6.362, 7.513, 15.688], [6.635, 4.404, 13.883], [7.499, 4.322, 11.963], [1.996, 1.101, 16.1], [0.134, 6.335, 12.224], [5.106, 5.036, 17.93], [3.719, 9.9, 14.127], [2.11, 5.69, 13.648], [7.08, 9.411, 17.124], [3.624, 7.568, 19.167], [3.478, 3.953, 18.13], [2.007, 9.243, 13.436], [9.295, 7.292, 13.072], [3.788, 3.497, 16.322], [2.58, 7.447, 13.014], [8.548, 6.422, 19.43], [1.617, -0.267, 17.645], [3.842, 7.593, 16.328], [7.051, 4.567, 15.984], [9.638, 3.44, 16.31]]}, "run_times": ["melt and quench of 2 cells with the learned potential PET-MAD, 64 runs (164 atoms): 2,656 to 9,174 s each on 4 vCPUs (AMD EPYC, Intel Xeon).", "r²SCAN relaxation, 128 runs (164 atoms): 116 to 869 s each on 16 vCPUs (AMD EPYC, Intel Xeon).", "HSE06 single point, 4 runs (164 atoms): 796 to 1,583 s each on 16 vCPUs (Intel Xeon)."]}